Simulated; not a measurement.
{"formula": "RhPtAs", "space_group": "F-43m", "property": "Bader charges", "method": {"name": "r²SCAN, with Bader's analysis of the density", "program": "our DFT code", "known_error": "In our tests on over 100 crystals, our DFT code's and VASP's mean charges of an element differed by 0.01 e in the median, and by about 0.3 e at most, in perchlorates, where our DFT code's match a calculation with all the electrons."}, "notes": ["A Bader charge is not an oxidation state: in a salt it's usually smaller, and in an alloy it also counts how the atoms share the space.", "Our own script averages the atoms' charges, and gives any maximum of the density on a bond between two like atoms of a non-metal or metalloid to those atoms.", "Electrons between the atoms, as in an electride, count as an atom's unless the density has a maximum there.", "The values leave out spin–orbit coupling."], "values": {"mean_charges_e": {"Rh": 0.0, "Pt": -0.36, "As": 0.36}, "mean_basin_volumes_Å3": {"Rh": 16.2, "Pt": 19.2, "As": 13.0}}, "structure": {"cell": {"a": 5.783}, "sites": [["Rh", "4a", 0, 0, 0], ["Pt", "4b", 0.5, 0.5, 0.5], ["As", "4c", 0.25, 0.25, 0.25]], "relaxed_in": "r²SCAN", "starting_structure": "a calculated one from the Open Quantum Materials Database"}, "ground_state": {"method": "r²SCAN", "program": "our DFT code", "energy_above_hull_meV_per_atom": 85, "magnetic_order": "none"}, "run_times": {"this_property": ["Our DFT code, r²SCAN single point with Bader charges (3 atoms, 16×16×16 k-mesh): 12 s on 4 vCPUs (AMD EPYC)."]}}